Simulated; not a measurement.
{"material": "La2C2Cl", "space_group": "C2/c (15)", "method": "Plane-wave PAW DFT in our DFT code, on a perfect, fully ordered crystal, which may really be disordered, or stable only at another pressure or temperature. The main method, r²SCAN, relaxed it at 0 K within its space group, and searched its primitive cell for a lower electronic or magnetic state. Its Fermi surface is in r²SCAN, PBEsol, LAK (the meta-GGA of Lebeda, Aschebrock and Kümmel), HSE06 and r²SCAN with spin–orbit coupling, all from that structure and any moments, with no further search. Spin–orbit coupling is left out unless it's named. The interpolated bands were cut into sheets at a row of energies, for a thermal mean at 295 K, and Chambers's formula was summed over the electrons' semiclassical orbits on them, without magnetic breakdown. Except in any section on phonons, the scattering isn't calculated. Every state is assumed to have either the same mean free path λ or the same relaxation time, whose size then cancels from the weak-field Hall coefficient. The Hall tensors for assumed scattering in r²SCAN, PBEsol, LAK, HSE06 and r²SCAN with spin–orbit coupling, at 295 and 0 K, and any bands' parts of them, come instead from further runs, in which our own code summed the weak-field limit of Chambers's formula over the sheets' triangles, with no orbits. Those sheets were cut at the usual accuracy.", "definitions": "The Hall tensor R is that of E = (R B) × J, and is negative for electrons. Its mean is a third of its trace. The Hall density is 1/|eR|, from that mean, and counts the carriers only for a single round pocket. ρλ is the resistivity times an equal path, and its mean is that of the mean conductivity. The Hall mobility is the size of the mean R over the mean resistivity, so in an anisotropic metal it mixes directions. It's left out where the anisotropy is extreme, or puts it above the mobility for every choice of axes. The ballistic conductance is per area of the named plane. x lies along a, y in the plane of a and b, and z at right angles to both.", "tests": "Our tests, as shares of a Hall tensor's largest component (or of 0.5e-10 m³/C, if that is more), for assumed scattering: in the main method, finer meshes and sheets moved about 4,000 metals' tensors at 0 K by a median 0.3%, about one in 100 by over 10%, and the worst by 56%. Our own sum over the triangles stands in for the orbits where the usual sheets failed, where ρλ differs over tenfold between directions, or where the tensors at 0 and 295 K lie very far apart. In PBEsol, VASP with BoltzTraP2 repeated 131 cells of up to 8 atoms within a median 2.5% for equal paths and 5% for equal times, though a tenth were over about 20% off, and the worst 73%. The finer settings moved the mean transverse magnetoresistance at 100 T nm by a median 0.3% of itself and up to 20%, where it's over 0.001%. HSE06's k-mesh is twice as coarse as the others', and neither it nor the phonons' meshes were tested.", "lab_check": "Our Hall coefficients missed their lab check, which was fixed beforehand for equal paths. In 15 nonmagnetic compounds at room temperature, two of them silicides and none an aluminide, the main method's differed from the measured ones by a median 59%, with one sign wrong, and 5 of 14 elements' signs were wrong too. For equal times the compounds' differed by 57%, with no sign wrong. With the phonons' own scattering they differed by 39%, with no sign wrong, in the 14 that gave a value. Most of the measurements are of films or were read off figures, and three doubtful ones were left out. Other studies of three of our worst misses, which we looked for only afterwards, differ from those used by up to tenfold and lie nearer to ours, so these figures may overstate our errors up to twofold.", "doubts": ["Some of these results are doubtful; see the notes after them."], "with_the_phonons'_scattering": "Its phonons weren't calculated, so its stability is unchecked too.", "Hall_coefficient_at_295_K_for_assumed_scattering_1e-10_m3_C": {"r²SCAN": {"equal_mean_free_paths": {"xx": -3.18, "xz": -4.61, "yy": 48.4, "zx": -6.6, "zz": 15.8, "mean": 20.3}, "equal_relaxation_times": {"xx": -9.56, "xz": -0.821, "yy": -7.6, "zx": 2.07, "zz": -4.9, "mean": -7.36}}, "PBEsol": {"equal_mean_free_paths": {"xx": -3.6, "xz": -5.71, "yy": 36.4, "zx": -8.51, "zz": 19.5, "mean": 17.4}, "equal_relaxation_times": {"xx": -9.61, "xz": -1.28, "yy": -6.48, "zx": 1.23, "zz": -3.24, "mean": -6.45}}, "LAK": {"equal_mean_free_paths": {"xx": -2.89, "xz": -1.2, "yy": 47.3, "zx": -0.906, "zz": 2.36, "mean": 15.6}, "equal_relaxation_times": {"xx": -8.87, "xz": -0.468, "yy": -7.89, "zx": 2.12, "zz": -5.85, "mean": -7.54}}, "HSE06": {"equal_mean_free_paths": {"xx": -2.76, "xz": 0.769, "yy": 41.3, "zx": 0.353, "zz": -6.17, "mean": 10.8}, "equal_relaxation_times": {"xx": -7.74, "xz": -0.668, "yy": -7.21, "zx": 2.13, "zz": -3.86, "mean": -6.27}}, "r²SCAN with spin–orbit coupling": {"equal_mean_free_paths": {"xx": -3.85, "xz": -3.7, "yy": 43.9, "zx": -3.19, "zz": 12.6, "mean": 17.5}, "equal_relaxation_times": {"xx": -9.56, "xz": -0.825, "yy": -7.63, "zx": 2.12, "zz": -4.86, "mean": -7.35}}}, "its_mean_for_equal_paths": {"sign": "All 5 methods with a value have it positive, though they share that assumption.", "range_across_methods_1e-10_m3_C": 9.5, "as_percent_of_their_mean_size": 58.0, "equal_times_give_the_opposite_sign_in": ["r²SCAN", "PBEsol", "LAK", "HSE06", "r²SCAN with spin–orbit coupling"]}, "by_band_in_r²SCAN_for_equal_paths": {"about": "The bands near the Fermi level, upwards in energy, but for those with next to no part. Two that a screw axis sticks together on a face of the zone count as one.", "bands": [{"percent_of_the_conductivity": 42.0, "part_of_the_mean_Hall_coefficient_1e-10_m3_C": 2.22}, {"percent_of_the_conductivity": 58.0, "part_of_the_mean_Hall_coefficient_1e-10_m3_C": 18.1}]}, "magnetoresistance": {"about": "The rise of the resistivity in a field, in % and to no finer than 0.001, for equal paths. It depends only on the field times the path. A mean is over fields and currents along x, y and z. These values have no lab check. In r²SCAN, PBEsol, LAK and HSE06 the program warned that the magnetoresistance hadn't converged for some directions of the field.", "transverse_mean": {"r²SCAN": {"100 T nm": 1.5, "1000 T nm": 40.0}, "PBEsol": {"100 T nm": 1.5, "1000 T nm": 40.0}, "LAK": {"100 T nm": 1.2, "1000 T nm": 39.0}, "HSE06": {"100 T nm": 1.0, "1000 T nm": 38.0}, "r²SCAN with spin–orbit coupling": {"100 T nm": 1.4, "1000 T nm": 39.0}}, "longitudinal_mean": {"r²SCAN": {"100 T nm": 1.6, "1000 T nm": 35.0}, "PBEsol": {"100 T nm": 1.5, "1000 T nm": 30.0}, "LAK": {"100 T nm": 1.4, "1000 T nm": 37.0}, "HSE06": {"100 T nm": 1.4, "1000 T nm": 39.0}, "r²SCAN with spin–orbit coupling": {"100 T nm": 1.4, "1000 T nm": 33.0}}, "in_r²SCAN_at_100_T_nm": {"field along x": {"current along x": 3.4, "current along y": 0.45, "current along z": 3.0}, "field along y": {"current along x": 1.6, "current along y": 0.09, "current along z": 0.85}, "field along z": {"current along x": 2.7, "current along y": 0.24, "current along z": 1.3}}}, "Fermi_surface": {"r²SCAN": {"rho_lambda_1e-16_ohm_m2": {"xx": 711.0, "xz": 144.0, "yy": 17.5, "zx": 144.0, "zz": 83.2, "mean": 38.6}, "mean_speed_1e5_m_s": 6.3, "ballistic_conductance_1e15_S_m2": {"(001)": 0.161, "(100)": 0.0386, "(010)": 0.325, "(110)": 0.312, "(101)": 0.137, "(011)": 0.28, "(111)": 0.266}}, "PBEsol": {"rho_lambda_1e-16_ohm_m2": {"xx": 447.0, "xz": 85.8, "yy": 16.3, "zx": 85.8, "zz": 66.5, "mean": 35.6}, "mean_speed_1e5_m_s": 5.51, "ballistic_conductance_1e15_S_m2": {"(001)": 0.174, "(100)": 0.0497, "(010)": 0.35, "(110)": 0.337, "(101)": 0.148, "(011)": 0.303, "(111)": 0.288}}, "LAK": {"rho_lambda_1e-16_ohm_m2": {"xx": 1170.0, "xz": 249.0, "yy": 18.3, "zx": 249.0, "zz": 111.0, "mean": 40.8}, "mean_speed_1e5_m_s": 6.82, "ballistic_conductance_1e15_S_m2": {"(001)": 0.153, "(100)": 0.0315, "(010)": 0.311, "(110)": 0.299, "(101)": 0.13, "(011)": 0.266, "(111)": 0.252}}, "HSE06": {"rho_lambda_1e-16_ohm_m2": {"xx": 1360.0, "xz": 293.0, "yy": 18.7, "zx": 293.0, "zz": 121.0, "mean": 41.5}, "mean_speed_1e5_m_s": 8.4, "ballistic_conductance_1e15_S_m2": {"(001)": 0.154, "(100)": 0.0308, "(010)": 0.306, "(110)": 0.294, "(101)": 0.13, "(011)": 0.26, "(111)": 0.247}}, "r²SCAN with spin–orbit coupling": {"rho_lambda_1e-16_ohm_m2": {"xx": 713.0, "xz": 145.0, "yy": 17.7, "zx": 145.0, "zz": 83.5, "mean": 38.8}, "mean_speed_1e5_m_s": 6.34, "ballistic_conductance_1e15_S_m2": {"(001)": 0.161, "(100)": 0.0384, "(010)": 0.323, "(110)": 0.31, "(101)": 0.137, "(011)": 0.278, "(111)": 0.264}}}, "at_0_K": {"Hall_coefficient_1e-10_m3_C": {"r²SCAN": {"equal_mean_free_paths": {"xx": -2.26, "xz": -2.01, "yy": 74.2, "zx": 4.09, "zz": 9.33, "mean": 27.1}, "equal_relaxation_times": {"xx": -10.5, "xz": -0.65, "yy": -6.97, "zx": 3.28, "zz": -6.04, "mean": -7.82}}, "LAK": {"equal_mean_free_paths": {"xx": -3.42, "xz": 1.53, "yy": 68.4, "zx": 3.41, "zz": -9.13, "mean": 18.6}, "equal_relaxation_times": {"xx": -8.86, "xz": -0.389, "yy": -6.21, "zx": 2.27, "zz": -6.14, "mean": -7.07}}, "HSE06": {"equal_mean_free_paths": {"xx": -2.86, "xz": 1.23, "yy": 58.7, "zx": 0.836, "zz": -8.16, "mean": 15.9}, "equal_relaxation_times": {"xx": -7.65, "xz": -0.643, "yy": -6.13, "zx": 2.06, "zz": -3.91, "mean": -5.9}}}, "largest_change_of_a_component_with_finer_meshes_and_sheets_in_r²SCAN": {"equal_mean_free_paths": {"1e-10_m3_C": 0.54, "percent_of_the_largest_component": 0.7}, "equal_relaxation_times": {"1e-10_m3_C": 0.005, "percent_of_the_largest_component": 0.1}}}, "copper_calculated_likewise": {"Hall_coefficient_at_295_K_1e-10_m3_C": {"with_the_phonons'_scattering": {"r²SCAN": -0.399, "PBEsol": -0.389, "RPBE": -0.477}, "equal_mean_free_paths": {"r²SCAN": -0.357, "PBEsol": -0.358, "LAK": -0.35, "HSE06": -0.375}, "equal_relaxation_times": {"r²SCAN": -0.452, "PBEsol": -0.453, "LAK": -0.444, "HSE06": -0.472}}, "transverse_magnetoresistance_at_100_T_nm_percent": {"r²SCAN": 0.027, "PBEsol": 0.027, "LAK": 0.027, "HSE06": 0.028}}, "structure_in_r²SCAN": {"conventional_cell": {"lengths_A": [14.9659, 4.2171, 6.8233], "angles_deg": [90.0, 101.62, 90.0]}, "primitive_vectors_A": [[7.4829, -2.1086, 0.0], [7.4829, 2.1086, 0.0], [-1.3749, 0.0, 6.6833]], "fractional_sites": [["La", 0.948, 0.3489, 0.1526], ["La", 0.6511, 0.052, 0.3474], ["La", 0.052, 0.6511, 0.8474], ["La", 0.3489, 0.948, 0.6526], ["C", 0.8601, 0.585, 0.5275], ["C", 0.415, 0.1399, 0.9725], ["C", 0.1399, 0.415, 0.4725], ["C", 0.585, 0.8601, 0.0275], ["Cl", 0.2888, 0.7112, 0.25], ["Cl", 0.7112, 0.2888, 0.75]]}, "notes_on_the_results": {"doubts": ["In HSE06 the program warned of a possible lower state, with a gap or unpaired spins, though true metals can get that warning too. None was searched for.", "The mean Hall coefficient's sign depends on the scattering: r²SCAN's for equal paths is the opposite of that for equal times, and so may be wrong.", "In r²SCAN its ρλ differs 42-fold between directions, so a polycrystal's Hall coefficient can lie far from this mean.", "In r²SCAN, PBEsol, LAK, HSE06 and r²SCAN with spin–orbit coupling it conducts so poorly in some direction that the Hall components with the current or the Hall voltage along it, and so their mean, may be numerically unsure.", "In r²SCAN the Hall tensor's terms change sharply with energy, which our row of energies may not resolve, so at 295 K it may be 10% off or more."]}, "run_times": ["r²SCAN relaxation of the crystal, with a search for lower electronic states, in our DFT code (10 atoms): 764 s on 32 vCPUs (AMD EPYC 9755).", "r²SCAN Fermi sheets at 295 K, with their orbits in a magnetic field, in our DFT code (10 atoms): 304 s on 16 vCPUs (Intel Xeon).", "r²SCAN Fermi sheets at 0 K, with their orbits in a magnetic field, in our DFT code, 2 runs (10 atoms): 97 to 258 s each on 16 vCPUs (AMD EPYC 9755, Intel Xeon).", "PBEsol Fermi sheets at 295 K, with their orbits in a magnetic field, in our DFT code (10 atoms): 204 s on 16 vCPUs (Intel Xeon).", "LAK Fermi sheets at 295 K, with their orbits in a magnetic field, in our DFT code (10 atoms): 246 s on 16 vCPUs (Intel Xeon).", "LAK Fermi sheets at 0 K, with their orbits in a magnetic field, in our DFT code (10 atoms): 117 s on 16 vCPUs (AMD EPYC).", "HSE06 Fermi sheets at 295 K, with their orbits in a magnetic field, in our DFT code (10 atoms): 425 s on 16 vCPUs (Intel Xeon).", "HSE06 Fermi sheets at 0 K, with their orbits in a magnetic field, in our DFT code (10 atoms): 427 s on 16 vCPUs (Intel Xeon).", "r²SCAN with spin–orbit coupling Fermi sheets at 295 K, with their orbits in a magnetic field, in our DFT code (10 atoms): 260 s on 16 vCPUs (AMD EPYC).", "r²SCAN Fermi sheets at 295 K, for the sum over their triangles, in our DFT code (10 atoms): 336 s on 16 vCPUs (Intel Xeon).", "PBEsol Fermi sheets at 295 K, for the sum over their triangles, in our DFT code (10 atoms): 157 s on 16 vCPUs (AMD EPYC).", "LAK Fermi sheets at 295 K, for the sum over their triangles, in our DFT code (10 atoms): 161 s on 16 vCPUs (AMD EPYC).", "HSE06 Fermi sheets at 295 K, for the sum over their triangles, in our DFT code (10 atoms): 780 s on 16 vCPUs (Intel Xeon).", "r²SCAN with spin–orbit coupling Fermi sheets at 295 K, for the sum over their triangles, in our DFT code (10 atoms): 924 s on 16 vCPUs (Intel Xeon).", "r²SCAN Fermi sheets at 0 K, for the sum over their triangles, in our DFT code (10 atoms): 94 s on 16 vCPUs (AMD EPYC)."]}